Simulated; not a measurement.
{"formula": "ScMg5Ag6", "space_group": "Immm", "property": "electric field gradients and quadrupole couplings", "method": {"name": "r²SCAN", "program": "dft", "known_error": "In our tests on 74 crystals, 83 quadrupole couplings of various elements lay typically 10% from the measured ones, and within 25% four times in five, though small ones can be far off."}, "notes": ["The gradients are for atoms at rest. Vzz is the tensor's principal value of largest size. A coupling is the size of eQVzz/h, for the isotope's tabulated quadrupole moment Q (Stone, IAEA, INDC(NDS)-0833, 2021). A site's number counts its element's sites in the structure's order."], "caution": "Some of these results are doubtful; see the notes after them.", "values": {"sites": {"Sc": {"Vzz_1e21_V_per_m2": 0.97, "asymmetry": 0.41, "Vzz_axis": "along c", "isotope": "45Sc", "quadrupole_coupling_size_MHz": 5.15, "highest_NQR_line_MHz": 1.09}, "Mg1": {"Vzz_1e21_V_per_m2": -0.85, "asymmetry": 0.49, "isotope": "25Mg", "quadrupole_coupling_size_MHz": 4.1, "highest_NQR_line_MHz": 1.18}, "Mg2": {"Vzz_1e21_V_per_m2": 0.1, "asymmetry": 0.91, "isotope": "25Mg", "quadrupole_coupling_size_MHz": 0.498, "highest_NQR_line_MHz": 0.134}, "Mg3": {"Vzz_1e21_V_per_m2": -0.33, "asymmetry": 0.85, "isotope": "25Mg", "quadrupole_coupling_size_MHz": 1.6, "highest_NQR_line_MHz": 0.435}, "Ag1": {"Vzz_1e21_V_per_m2": -0.67, "asymmetry": 0.97}, "Ag2": {"Vzz_1e21_V_per_m2": 1.08, "asymmetry": 0.6}}}, "structure": {"cell": {"a": 4.723, "b": 6.642, "c": 14.099}, "sites": [["Sc", "2a", 0, 0, 0], ["Mg", "2d", 0.5, 0, 0.5], ["Mg", "4i", 0, 0, 0.3338], ["Mg", "4j", 0.5, 0, 0.1652], ["Ag", "4h", 0, 0.2492, 0.5], ["Ag", "8l", 0, 0.2524, 0.168]], "relaxed_in": "r²SCAN", "starting_structure": "a calculated one from the Alexandria database"}, "ground_state": {"method": "r²SCAN", "program": "dft", "energy_above_hull_meV_per_atom": 21, "magnetic_order": "none"}, "notes_on_the_results": {"notes": ["At Sc, a coarser mesh of k-points changes the gradient by 6%.", "At Mg1, Mg2, Mg3, Ag1 and Ag2, a coarser mesh of k-points may change the gradient by up to a quarter, or by 0.04 × 10²¹ V/m² where it is small.", "Where the asymmetry is near 1, Vzz's sign and axis say little."]}, "run_times": {"this_property": ["r²SCAN single point with electric field gradients, 2 runs (12 atoms): 8 s (432 k-points) and 20 s (960 k-points) on 16 vCPUs (AMD EPYC)."]}}